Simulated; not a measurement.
{"formula": "BaNi3Cu2", "space_group": "P6/mmm", "property": "magnetic moments under pressure", "method": {"name": "r²SCAN, from cells of slightly less and more volume with the shape and atoms relaxed, at 0 K", "program": "dft", "known_error": "In our tests of r²SCAN on three strongly magnetic metals, the net moment's fall with pressure was within 12% of the measured one in two of them, but three times too small in YFe₂, and in 29 crystals whose d ln m/d ln V was 1 or more, another meta-GGA found no magnetic order in half, and typically differed by a factor of two in the rest."}, "caution": "The crystal's structure or ground state is in some doubt; see the notes after the results.", "values": {"log_moment_slope_with_log_volume": 1.91, "hydrostatic_bulk_modulus_GPa": 104}, "structure": {"cell": {"a": 5.213, "c": 3.907}, "sites": [["Ba", "1a", 0, 0, 0], ["Ni", "3g", 0.5, 0, 0.5], ["Cu", "2c", "1/3", "2/3", 0]], "relaxed_in": "r²SCAN", "starting_structure": "a calculated one from the Alexandria database"}, "ground_state": {"method": "r²SCAN", "program": "dft", "energy_above_hull_meV_per_atom": 93, "magnetic_order": "ferromagnetic", "kind_of_order_is_decided_in_this_method": false}, "notes_on_the_results": {"notes": ["With 2% less and more volume (steps of 0.02 in ln V), and the shape and atoms relaxed, in the same magnetic order, the pressure changes by +2.17 and −1.98 GPa, which is a bulk modulus of 104 GPa. Each 1% of volume changes a by 0.39% and c by 0.22%.", "The integral of the spin density's size, which is 0.17 μB per atom, changes by −3.70% when squeezed and by +3.96% when stretched, so d ln m/d ln V is 1.91. The net moment changes by −0.018 and +0.020 μB per formula unit.", "The remaining notes are on the crystal's structure and ground state.", "The magnetic order is undecided, since the lowest states are too close to rank with confidence. DFT often gives a metal weak moments that the real one lacks, so this one's may not be real."]}, "run_times": {"this_property": ["r²SCAN relaxation in a fixed cell, 5 runs (6 atoms, 1,300 k-points, spin-polarised, 1 step): 16 to 31 s each on 16 vCPUs (Intel Xeon), summing to 1.8 min."]}}